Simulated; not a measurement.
{"formula": "YCuZn3", "space_group": "Cmcm", "property": "plasma frequency and Fermi velocity", "method": {"name": "r²SCAN", "program": "The DFT code and BoltzTraP2 26.3.1", "known_error": "In our tests on 28 metals, its plasma frequencies missed the measured ones by 13% in the median and were mostly too high, most of all in the magnets Fe and FeSn, at 1.7 and 2.6 times the measured."}, "notes": ["BoltzTraP2 interpolated the bands from 1332 irreducible k-points. The sums over the Fermi surface are at 300 K, without spin–orbit coupling. The plasma frequency is Drude's, unscreened. All electrons are taken to have one mean free path λ, which isn't calculated. Correlations that make electrons heavier are left out."], "values": {"plasma_frequency_eV": 6.13, "rms_fermi_velocity_1e5_m_per_s": 6.9, "resistivity_times_mean_free_path_1e-16_ohm_m2": 9.64, "lowest_plasma_frequency_eV": 5.56, "highest_plasma_frequency_eV": 6.48, "resistivity_times_mean_free_path_along_best_axis_1e-16_ohm_m2": 8.64, "resistivity_times_mean_free_path_along_worst_axis_1e-16_ohm_m2": 12.2}, "structure": {"cell": {"a": 5.656, "b": 10.731, "c": 5.657}, "sites": [["Y", "4c", 0, 0.2485, 0.25], ["Cu", "4c", 0, 0.6404, 0.25], ["Zn", "4c", 0, 0.8624, 0.25], ["Zn", "8e", 0.2604, 0, 0]], "relaxed_in": "r²SCAN", "starting_structure": "a calculated one from the Alexandria database"}, "ground_state": {"method": "r²SCAN", "program": "dft", "energy_above_hull_meV_per_atom": 54, "magnetic_order": "none"}, "notes_on_the_results": {"notes": ["The plasma frequency is 6.48 eV along c, 6.32 along a and 5.56 along b, with a root mean square of 6.13. On their own k-mesh, these sums have 0.52 states per eV and atom at the Fermi level.", "The resistivity times λ is 8.64 × 10⁻¹⁶ Ω m² along c, 8.81 along a and 12.2 along b, with a harmonic mean of 9.64."]}, "run_times": {"this_property": ["r²SCAN single point with band energies, 7 runs (10 atoms, 300 k-points): from 9 s (bands at 84 k-points) to 29 s (bands at 1,332 k-points) on 16 vCPUs (AMD EPYC), summing to 2.0 min.", "BoltzTraP2, band interpolation and Boltzmann transport, 4 runs (10 atoms): from 9 s (7 bands, 84 irreducible k-points) to 18 s (8 bands, 1,332 irreducible k-points) on 4 vCPUs (AMD EPYC), summing to 53 s.", "Together these used 36 vCPU-minutes."]}}